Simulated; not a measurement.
{"defect": "O in place of As", "place": "0.4 Å into the In₀.₅Ga₀.₅As from interface 1, the upper As-terminated (001) face of In₀.₅Ga₀.₅As under Al₂O₃", "stack": "Al₂O₃ on As-terminated In₀.₅Ga₀.₅As(001)", "series": ["O on the As site of In₀.₅Ga₀.₅As in a stack of Al₂O₃ on As-terminated In₀.₅Ga₀.₅As(001), by its depth at interface 1, the upper As-terminated (001) face of In₀.₅Ga₀.₅As under Al₂O₃"], "model": "The clean cell has 247 atoms and is 11.8 × 11.7 Å in the plane. It repeats 20 Å of In₀.₅Ga₀.₅As and 12 Å of amorphous Al₂O₃, with no vacuum. The cell is a periodic stack of 20 Å of In₀.₅Ga₀.₅As(001), at its own r²SCAN lattice in the plane, and 12 Å of amorphous Al₂O₃, of about 3.2 g/cm³. The alloy is ordered, with In and Ga in alternate planes that are normal to the interface. The channel's two faces have 13 As–Al and 4 As–H bonds, and 4 As–As between their own atoms. The film has just enough oxygen to close every shell. The learned potentials NEP89 and PET-MAD melted the film and cooled it over about 110 ps, with restraints that kept the faces' chosen bonds, the layers and a small dipole, and kept it from crystallising. It was chosen from several such quenches for a clean gap and a weak field in the channel, in r²SCAN. r²SCAN made and undid 12 defects in it, to let it settle, and relaxed its atoms and its period. A real interface has many local structures, and this is only one model. Its faces' As was allowed to bond to the film's metal but not to O, which sets a large dipole. Seven As atoms there are threefold. In HSE06 the film's bands, and probably its defects' levels with them, lie 1.7 eV lower against the channel than on a cation-terminated (001) face, and the barrier for electrons is 1.1 eV in place of 2.8. Measured barriers are nearer the latter.", "method": "Plane-wave PAW DFT in our DFT code, with waves that fade out about a cutoff of 510 eV and end at 561, the one k-point (¼, ¼, ¼) and 0.01 eV of Gaussian smearing. The meta-GGA r²SCAN and the screened hybrid HSE06 each relaxed all the atoms, at a fixed lattice. The learned potential PET-MAD, which knows no charge, relaxed 98 starts near this site and proposed 22 forms. Rough neutral single points, and then the relaxed states' orbitals, suggested which charges could be stable with the Fermi level between about -1.6 and 1.4 eV on HSE06's scale below. No charge past ±4 was tried, nor past ±2 in a cell that differs from the clean one only by an O atom or an added H. r²SCAN relaxed the likeliest forms, and some that were built by rule, with the charge +1, 0 or −1. In each charge that it held, it also relaxed any new form among the lowest two that another learned potential found from those forms and 32 or more distortions. That search had two rounds, whose starts and forms are counted together, repeats included. The second had more and other distortions, and handed up to twice as many forms to r²SCAN. The search also started again from lower forms that other searches of this cell had reached. HSE06 relaxed the lowest of them and further starts, with the charge +1, 0 or −1. Each charge's lowest state was then solved again, in every functional, with a free spin and a search for lower electronic states. A charge counts only if it stays at the defect. Its periodic images are removed by this study's own solution of Komsa and Pasquarello's model, with a Gaussian charge and a fitted dipole between layers of calculated permittivity, lined up at the far atoms. As a check, HSE06 relaxed each state again in a cell of twice the area, without that search. A layer's band edges are calculated apart, in the same functional on a k-mesh, and lined up by the potential at its inner atoms. They are the bulk material's, and lack a thin layer's confinement, though a monolayer's are those of the lone sheet. A crystal's have r²SCAN's shift from spin–orbit coupling, which nothing else has, and a glass's lie in the tails of its bands. No energy has vibrations or temperature.", "known_errors": "Against 10 measured levels of dangling bonds at Si and SiC under SiO₂, HSE06 was 0.58 eV off on average (28% of the gap). That failed our check, as it did no better between like cases than predicting no change. On Si its +1/0 levels were on average 0.31 eV too low (28%), and its 0/−1 levels 0.13 eV too high (12%). On SiC those of a C adatom over a second-layer C, which may not be the measured centre, were 2.01 eV too high (62%). Against 46 measured levels of main-group defects in bulk crystals, placed in the middle of such stacks' channels, HSE06 gave a value for 43, and was 0.13 eV off on average (7% of the gap). That missed our marks, but beat predicting no change between like cases. Against 24 measured levels of transition metals placed likewise, HSE06 was 0.18 eV off on average (13% of the gap). That passed our check. Against 9 measured levels in insulators, which are less surely assigned, HSE06 gave a value for 7, and was 0.54 eV off on average (8% of the insulator's calculated gap), mostly too low. That missed our marks, but beat predicting no change between like cases. Against 36 measured valence offsets at insulators, HSE06 was 0.73 eV off on average (36% of their size), mostly too low. That missed our marks, but beat predicting no change between like cases. HSE06's isotropic hyperfine couplings were a median of 22% from 9 measured ones. That missed our marks, but beat predicting no change between like cases. This stack's HSE06 barrier for holes from In₀.₅Ga₀.₅As into amorphous Al₂O₃, as a mean over its interfaces, is 1.17 eV (44%) over one laboratory's measurement. This stack's HSE06 barrier for electrons from the valence edge of In₀.₅Ga₀.₅As into amorphous Al₂O₃, as a mean over its interfaces, is 1.76 eV (52%) under the median of 2 laboratories' measurements. A 4×4 k-mesh moved r²SCAN's formation energies of seven defects by up to 0.03 eV (about 1%) in a stack on Si that is 12 Å wide, and a Si vacancy's by 0.18 eV (about 5%) in one of 11 Å. The search for forms had one round unless the method says two, and it can miss a lower one, above all in a glass. After one round, a harder search put some charge over 0.1 eV lower in r²SCAN in 18 of 70 random defects, by 0.55 eV on average (19% of those formation energies) and up to 1.3. After two, a third round did so in 8 of 50 others, by 0.47 eV on average (23% of those formation energies) and up to 1.0. A state with fewer than two unpaired electrons had our DFT code's light search for lower electronic states, and its standard one lowered none of 180 such states. In 139 defects, VASP's r²SCAN levels on the same structures differed by 0.02 eV on average (0.8% of the first layer's HSE06 gap).", "notes": ["In HSE06 these atoms have left their sites in the clean stack, by up to 2.1 Å: in charge 0, O248; in charge −1, O248 and Al113. The energies and levels of such a charge include that rearrangement.", "At a level outside the gap of In₀.₅Ga₀.₅As, one of the two charges would in time give its carrier to those bands. It stays at the defect here, since this thin cell's gap is wider or its own atoms hold it."], "conventions": "Edges, levels and orbitals count from each functional's own valence edge of In₀.₅Ga₀.₅As, where that layer comes nearest to the defect. A formation energy has the Fermi level there, and exchanges atoms with O₂ molecules and grey As. A solid element has its r²SCAN structure, with rVV10 for As, a dense k-mesh, and no spin unless it's Cr, Mn, Fe, Co or Ni. Atoms keep their numbers in the clean stack. The near atoms' places count from the defect's centre, with z across the layers. Each is at its periodic image nearest that, so a bond may cross the cell's edge. An IAO charge is an atom's charge in our DFT code's intrinsic atomic orbitals. A distortion includes any shift of whole layers against each other, which so small a cell can exaggerate.", "the_site_in_the_clean_stack_in_HSE06": {"atoms": [{"atom": "As97", "bonds_angstrom": ["Al 2.412", "Ga 2.473", "In 2.631"], "bond_angles_degrees": [102.3, 106.9, 115.6], "iao_charge": -0.35}]}, "band_edges_eV": {"HSE06": {"In₀.₅Ga₀.₅As": {"valence": 0.0, "conduction": 0.52}, "amorphous Al₂O₃": {"valence": -4.07, "conduction": 1.37}}, "HISS": {"In₀.₅Ga₀.₅As": {"valence": 0.0, "conduction": 0.84}, "amorphous Al₂O₃": {"valence": -4.67, "conduction": 1.83}}, "TASK": {"In₀.₅Ga₀.₅As": {"valence": 0.0, "conduction": 0.83}, "amorphous Al₂O₃": {"valence": -3.77, "conduction": 2.34}}, "r²SCAN": {"In₀.₅Ga₀.₅As": {"valence": 0.0, "conduction": 0.19}, "amorphous Al₂O₃": {"valence": -3.41, "conduction": 0.96}}, "G₀W₀ from HSE06, in the bulk crystal, on HSE06's scale, with no like correction to the defect's levels": {"known_error": "G₀W₀'s edges aren't shown to be better than the hybrids'. It has no vertex terms or vibrations, its gap of Si is 1.41 eV, or 26% over the 1.12 measured at room temperature, and a start from r²SCAN made seven crystals' gaps 6 to 15% narrower.", "In₀.₅Ga₀.₅As": {"valence": -0.53, "conduction": 0.14}}}, "lowest held charges as the Fermi level rises through the gap of In₀.₅Ga₀.₅As": {"HSE06": ["+1", "−1"], "HISS": ["+1", "−1"], "TASK": ["+1", "−1"], "r²SCAN": ["+1"]}, "charge_transition_levels": [{"charges": "+1/0", "eV": {"HSE06": 0.76, "HISS": 1.05, "TASK": 0.78, "r²SCAN": 0.5}, "against In₀.₅Ga₀.₅As": {"over the conduction edge": ["HSE06", "HISS", "r²SCAN"], "in the gap": ["TASK"]}, "in_HSE06": {"both_charges_can_be_the_lowest": false, "mass_weighted_distortion_angstrom_root_u": 14.4, "that without the shift of the whole In₀.₅Ga₀.₅As against the rest": 12.8, "note": "The two charges differ in their bonds, so the distortion and any relaxation energy include that rebonding, which may have a barrier.", "from the edges of In₀.₅Ga₀.₅As, eV": {"over_valence": 0.76, "under_conduction": -0.24}, "from the edges of amorphous Al₂O₃, eV": {"over_valence": 4.83, "under_conduction": 0.61}, "at the fixed atoms of charge 0": {"vertical_level_eV": 0.17, "relaxation_energy_eV": 0.6}, "eV in a cell of twice the area": 0.68}}, {"charges": "+1/−1", "eV": {"HSE06": 0.32, "HISS": 0.41, "TASK": 0.54, "r²SCAN": 0.2}, "against In₀.₅Ga₀.₅As": {"in the gap": ["HSE06", "HISS", "TASK"], "over the conduction edge": ["r²SCAN"]}, "in_HSE06": {"both_charges_can_be_the_lowest": true, "mass_weighted_distortion_angstrom_root_u": 17.5, "note": "The two charges differ in their bonds, so the distortion and any relaxation energy include that rebonding, which may have a barrier.", "from the edges of In₀.₅Ga₀.₅As, eV": {"over_valence": 0.32, "under_conduction": 0.2}, "from the edges of amorphous Al₂O₃, eV": {"over_valence": 4.39, "under_conduction": 1.05}, "eV in a cell of twice the area": 0.28}}, {"charges": "0/−1", "eV": {"HSE06": -0.12, "HISS": -0.23, "TASK": 0.3, "r²SCAN": -0.1}, "against In₀.₅Ga₀.₅As": {"under the valence edge": ["HSE06", "HISS", "r²SCAN"], "in the gap": ["TASK"]}, "in_HSE06": {"both_charges_can_be_the_lowest": false, "mass_weighted_distortion_angstrom_root_u": 16.3, "note": "The two charges differ in their bonds, so the distortion and any relaxation energy include that rebonding, which may have a barrier.", "from the edges of In₀.₅Ga₀.₅As, eV": {"over_valence": -0.12, "under_conduction": 0.64}, "from the edges of amorphous Al₂O₃, eV": {"over_valence": 3.95, "under_conduction": 1.49}, "eV in a cell of twice the area": -0.12}}], "U = E(q+1) + E(q−1) − 2E(q), in eV, by q": {"0": {"HSE06": -0.89, "HISS": -1.28, "TASK": -0.48, "r²SCAN": -0.6}}, "charge_states": [{"charge": "+1", "formation_energy_eV": {"HSE06": -2.72, "HISS": -2.97, "r²SCAN": -2.68}, "in_HSE06": {"net_spin_moment_mu_B": 0, "atoms": [{"atom": "O248", "bonds_angstrom": {"Al113": 1.706, "In89": 2.048}, "bond_angles_degrees": [133.7], "iao_charge": -0.92}, {"atom": "Al184", "bonds_angstrom": {"O215": 1.716, "O187": 1.743, "O172": 1.765, "O221": 1.8}, "bond_angles_degrees": [92.2, 92.4, 97.1, 112.8, 126.2, 129.9], "iao_charge": 1.39, "iao_charge_in_the_clean_stack": 1.35}, {"atom": "O214", "bonds_angstrom": {"Al179": 1.782, "Al135": 1.819, "Al113": 1.93}, "bond_angles_degrees": [104.6, 118.9, 129.8], "iao_charge": -0.9, "iao_charge_in_the_clean_stack": -0.86}], "new_bonds_angstrom": {"In89–O248": 2.05, "Al113–O248": 1.71}, "broken_bonds_angstrom": {"Al184–O214": 2.99}, "largest_move_of_a_host_atom_angstrom": {"within 5 Å": 0.78, "beyond": 0.27}, "included_correction_for_periodic_images_eV": 0.03, "near_atoms_angstrom": {"O214": [0.55, 0.17, 1.68], "O248": [-0.71, -1.6, -0.36], "Al113": [-0.74, -1.22, 1.3], "Al135": [0.79, 1.78, 0.87], "O186": [-2.26, -0.19, 1.41], "Ga90": [0.88, 0.92, -2.53], "O153": [-0.8, 2.49, 1.25], "As98": [2.42, 1.52, -0.83], "Al179": [2.17, -0.29, 2.27], "Al162": [-2.37, 1.58, 1.4], "O201": [2.31, -1.89, 1.8], "In89": [-2.1, -2.33, -1.67], "O222": [-1.12, -2.32, 2.62], "O128": [1.6, 2.96, 2.03], "As82": [1.98, -0.89, -3.68], "As81": [-0.86, 2.31, -3.48], "Al223": [-3.67, -1.09, 2.01], "O172": [2.03, 0.5, 3.94], "Al184": [0.48, 1.13, 4.51], "O215": [-0.24, 2.61, 4.02], "O187": [-0.99, 0.29, 4.91], "O221": [1.03, 1.15, 6.22]}}, "change of HSE06's formation energy in a cell of twice the area, eV": -0.02, "higher_forms_without_the_electronic_search": {"HSE06": [{"eV_higher": 0.05, "net_spin_moment_mu_B": 0, "new_bonds_angstrom": {"In89–O248": 2.34, "Ga90–O248": 2.0, "Al113–O248": 1.82}, "broken_bonds_angstrom": {"O139–Al155": 2.6, "Al184–O214": 2.92}}]}}, {"charge": "0", "formation_energy_eV": {"HSE06": -1.96, "HISS": -1.92, "r²SCAN": -2.19}, "in_HSE06": {"net_spin_moment_mu_B": 1, "atoms": [{"atom": "O248", "bonds_angstrom": {"Al113": 1.837, "Al135": 1.906, "Ga90": 2.044}, "bond_angles_degrees": [93.5, 99.0, 166.6], "iao_charge": -0.86}, {"atom": "In89", "bonds_angstrom": {"As104": 2.685, "As83": 2.691, "As86": 2.714}, "bond_angles_degrees": [99.3, 103.3, 119.9], "iao_charge": 0.13, "iao_charge_in_the_clean_stack": 0.23}], "new_bonds_angstrom": {"Ga90–O248": 2.04, "Al113–O248": 1.84, "Al135–O248": 1.91}, "largest_move_of_a_host_atom_angstrom": {"within 5 Å": 0.31, "beyond": 0.19}, "hirshfeld_spins": {"In89": 0.4, "As104": 0.09, "As86": 0.07, "As83": 0.06}, "hyperfine_couplings_MHz": [{"atom": "In89", "isotope": "In-115", "isotropic": 3202.3, "principal_values": [3086.8, 3092.5, 3427.5]}, {"atom": "As104", "isotope": "As-75", "isotropic": 197.0, "principal_values": [163.0, 169.0, 258.9]}, {"atom": "As86", "isotope": "As-75", "isotropic": 164.3, "principal_values": [142.7, 146.7, 203.6]}, {"atom": "As83", "isotope": "As-75", "isotropic": 121.8, "principal_values": [101.1, 103.5, 160.7]}], "localised_orbitals": [{"eV": 0.19, "spin": "up", "filling": 1.0, "share_on_the_near_atoms": 0.44, "largest_shares": {"In89": 0.32, "As104": 0.1, "As86": 0.07, "As83": 0.07}}], "included_correction_for_periodic_images_eV": -0.01, "near_atoms_angstrom": {"O248": [0.0, 0.0, 0.0], "Al113": [-0.6, -0.91, 1.48], "Al135": [0.69, 1.55, 0.86], "Ga90": [0.67, 0.58, -1.84], "O214": [0.54, 0.33, 2.38], "O186": [-2.24, -0.18, 1.41], "O153": [-0.8, 2.48, 1.27], "As98": [2.54, 1.51, -0.66], "Al162": [-2.38, 1.61, 1.35], "Al179": [2.31, -0.19, 2.38], "O201": [2.28, -1.76, 1.78], "O222": [-1.01, -2.28, 2.51], "In89": [-2.42, -2.3, -1.74], "O128": [1.62, 2.93, 2.08], "As81": [-0.85, 2.12, -3.24], "As82": [1.8, -0.91, -3.47], "Al223": [-3.66, -1.09, 1.99], "As83": [-0.8, -3.55, -3.49], "As86": [-4.0, -0.77, -3.33], "As104": [-3.45, -4.44, -0.49]}}, "change of HSE06's formation energy in a cell of twice the area, eV": -0.09, "higher_forms_without_the_electronic_search": {"HSE06": [{"eV_higher": 0.27, "net_spin_moment_mu_B": 1, "new_bonds_angstrom": {"In89–O248": 2.05, "Al113–O248": 1.7}, "broken_bonds_angstrom": {"Al184–O214": 2.91}}], "r²SCAN": [{"eV_higher": 0.25, "net_spin_moment_mu_B": 1, "new_bonds_angstrom": {"In89–O248": 2.06, "Al113–O248": 1.7}, "broken_bonds_angstrom": {"Al184–O214": 2.9}}, {"eV_higher": 0.62, "net_spin_moment_mu_B": 1, "new_bonds_angstrom": {"In89–Ga90": 2.69, "In89–O248": 2.05, "Al113–O248": 1.69, "O137–Al138": 2.26}, "broken_bonds_angstrom": {"In89–As104": 3.28, "Al155–O164": 2.7, "Al184–O214": 2.86}}]}}, {"charge": "−1", "formation_energy_eV": {"HSE06": -2.08, "HISS": -2.15, "r²SCAN": -2.29}, "in_HSE06": {"net_spin_moment_mu_B": 0, "atoms": [{"atom": "O248", "bonds_angstrom": {"Al113": 1.714, "Al135": 1.907, "Ga90": 1.988}, "bond_angles_degrees": [101.9, 127.2, 130.1], "iao_charge": -0.86}, {"atom": "Al113", "bonds_angstrom": {"O248": 1.714, "O186": 1.763, "In89": 2.626}, "bond_angles_degrees": [105.4, 116.4, 131.1], "iao_charge": 0.96, "iao_charge_in_the_clean_stack": 1.07}, {"atom": "O214", "bonds_angstrom": {"Al179": 1.755, "Al135": 1.817, "Al184": 1.876}, "bond_angles_degrees": [97.9, 109.5, 126.9], "iao_charge": -0.91, "iao_charge_in_the_clean_stack": -0.86}, {"atom": "O222", "bonds_angstrom": {"Al190": 1.688, "Al223": 1.743}, "bond_angles_degrees": [131.3], "iao_charge": -0.95, "iao_charge_in_the_clean_stack": -0.92}, {"atom": "O116", "bonds_angstrom": {"Al236": 1.727, "Al158": 1.743}, "bond_angles_degrees": [113.7], "iao_charge": -0.94, "iao_charge_in_the_clean_stack": -0.9}, {"atom": "Al223", "bonds_angstrom": {"O247": 1.721, "O222": 1.743, "O186": 1.826, "O139": 1.868}, "bond_angles_degrees": [91.6, 102.8, 106.4, 114.6, 116.3, 121.3], "iao_charge": 1.33, "iao_charge_in_the_clean_stack": 1.34}, {"atom": "Al155", "bonds_angstrom": {"O226": 1.724, "O174": 1.759, "O243": 1.768, "O139": 1.824}, "bond_angles_degrees": [95.3, 107.1, 108.5, 111.7, 116.6, 117.7], "iao_charge": 1.37, "iao_charge_in_the_clean_stack": 1.34}, {"atom": "O164", "bonds_angstrom": {"Al235": 1.681, "Al192": 1.693}, "bond_angles_degrees": [126.3], "iao_charge": -0.95, "iao_charge_in_the_clean_stack": -0.92}], "new_bonds_angstrom": {"In89–Al113": 2.63, "Ga90–O248": 1.99, "Al113–O248": 1.71, "Al135–O248": 1.91, "O137–Al138": 2.02, "O222–Al223": 1.74}, "broken_bonds_angstrom": {"Al113–O214": 3.41, "Al113–O222": 3.47, "O116–Al223": 2.63, "Al155–O164": 2.94}, "largest_move_of_a_host_atom_angstrom": {"within 5 Å": 1.96, "beyond": 0.55}, "included_correction_for_periodic_images_eV": -0.1, "near_atoms_angstrom": {"O248": [-0.1, 0.53, -0.47], "Al113": [-1.22, -0.74, -0.24], "Al135": [0.75, 1.67, 0.8], "O214": [0.76, 0.53, 2.21], "O186": [-2.2, -0.26, 1.15], "Ga90": [0.86, 0.99, -2.15], "O153": [-0.78, 2.5, 1.27], "Al162": [-2.31, 1.52, 1.4], "As98": [2.67, 1.63, -0.74], "Al179": [2.33, -0.25, 2.33], "O201": [2.37, -1.82, 1.76], "In89": [-2.36, -2.38, -1.95], "O128": [1.65, 3.06, 1.97], "Al223": [-3.11, -1.57, 2.04], "As82": [1.88, -0.81, -3.54], "O222": [-1.83, -2.6, 2.62], "Al184": [0.57, 0.98, 4.03], "As81": [-0.8, 2.32, -3.44], "O247": [-4.42, -2.41, 1.3], "O116": [-4.94, 0.3, 1.93], "O139": [-3.65, -1.17, 3.78], "Al236": [5.33, -0.39, 1.74], "Al190": [-1.79, -3.7, 3.91], "Al158": [-4.67, 1.0, 3.5], "O174": [-2.81, -3.15, 5.32], "Al155": [-4.32, -2.68, 4.55], "O243": [-4.94, -3.95, 3.49], "O226": [-5.61, -2.23, 5.61], "Al235": [5.48, -3.6, 6.51], "O164": [-5.18, -4.77, 6.43], "Al192": [-5.42, 5.3, 6.34]}}, "change of HSE06's formation energy in a cell of twice the area, eV": -0.09, "higher_forms_without_the_electronic_search": {"HSE06": [{"eV_higher": 0.35, "net_spin_moment_mu_B": 0, "new_bonds_angstrom": {"In89–Al113": 2.89, "Ga90–O248": 1.95, "Al135–O248": 1.92, "Al162–O248": 1.78, "Al189–O198": 1.88}, "broken_bonds_angstrom": {"As86–In89": 3.28, "Al155–O164": 2.8, "Al162–O198": 3.24, "Al184–O214": 3.03}}], "r²SCAN": [{"eV_higher": 0.14, "net_spin_moment_mu_B": 0, "new_bonds_angstrom": {"In89–Al113": 2.88, "Ga90–O248": 1.95, "O110–Al122": 2.29, "Al135–O248": 1.93, "Al162–O248": 1.78, "Al189–O198": 1.88}, "broken_bonds_angstrom": {"As86–In89": 3.27, "Al155–O164": 2.85, "Al162–O198": 3.24, "Al184–O214": 3.05}}, {"eV_higher": 0.34, "net_spin_moment_mu_B": 0, "new_bonds_angstrom": {"As6–Al118": 2.79, "In89–Al113": 2.76, "Ga90–O248": 1.93, "Al113–O248": 1.77, "Al135–O248": 1.9, "O137–Al138": 2.08, "Al189–O198": 2.29, "O222–Al223": 1.74}, "broken_bonds_angstrom": {"Al113–O222": 3.34, "O116–Al223": 2.74, "Al155–O164": 3.03, "Al184–O214": 3.22}}, {"eV_higher": 0.75, "net_spin_moment_mu_B": 0, "new_bonds_angstrom": {"As6–Al118": 2.75, "In89–Al113": 2.77, "Ga90–O248": 1.93, "Al113–O248": 1.75, "O116–Al162": 1.82, "Al135–O248": 1.91, "O137–Al138": 2.14, "Al189–O198": 2.21, "O222–Al223": 1.71}, "broken_bonds_angstrom": {"Al113–O222": 3.44, "O116–Al223": 3.0, "O153–Al162": 3.47, "Al155–O164": 2.91, "Al184–O214": 3.04}}, {"eV_higher": 1.01, "net_spin_moment_mu_B": 0, "new_bonds_angstrom": {"In89–Ga90": 2.88, "In89–O248": 2.07, "Al113–O248": 1.69, "O137–Al138": 2.21}, "broken_bonds_angstrom": {"Al155–O164": 2.76, "Al184–O214": 2.71}}]}}], "to_add_to_HSE06's_formation_energies_eV": {"with O from amorphous Al₂O₃ that is in equilibrium with the element Al": 5.0}, "agreement_of_the_functionals": {"formation_energies_of_one_sign": "3 of 3"}, "run_times": ["r²SCAN relaxation in our DFT code, 16 runs (247 atoms): 161 to 2,090 s each on 16 vCPUs (AMD EPYC, Intel Xeon, Intel Xeon 6975P-C).", "search of the defect's forms with the learned potential PET-MAD, 2 runs (247 atoms): 502 to 629 s each on 16 vCPUs (AMD EPYC).", "r²SCAN single point with a search for lower states in our DFT code, 3 runs (247 atoms): 108 to 417 s each on 32 vCPUs (AMD EPYC, Intel Xeon).", "r²SCAN rough single points on the proposed forms in our DFT code, 4 runs (247 atoms): 190 to 332 s each on 16 vCPUs (AMD EPYC, Intel Xeon, Intel Xeon Platinum 8488C).", "relaxations with a learned potential, and not DFT, 6 runs (247 atoms): 7 to 13 s each on one shared H100.", "r²SCAN single point with a search for lower states in our DFT code, 3 runs (247 atoms): 16 to 20 s each on one H100.", "r²SCAN relaxation in our DFT code, 5 runs (247 atoms): 14 to 23 s each on one H100.", "HSE06 relaxation in our DFT code (247 atoms): 280 s on 32 vCPUs (AMD EPYC).", "HSE06 single point with a search for lower states in our DFT code (247 atoms): 54 s on one H200.", "HSE06 relaxation in our DFT code, 9 runs (247 to 494 atoms): 23 to 128 s each on one H100.", "HSE06 single point with a search for lower states in our DFT code, 5 runs (247 atoms): 53 to 64 s each on one H100.", "HISS single point with a search for lower states in our DFT code, 3 runs (247 atoms): 75 to 91 s each on one H100.", "HISS single point with a search for lower states in our DFT code (247 atoms): 81 s on one H200.", "TASK single point with a search for lower states in our DFT code, 3 runs (247 atoms): 18 to 23 s each on one H100.", "TASK single point with a search for lower states in our DFT code (247 atoms): 102 s on 32 vCPUs (AMD EPYC).", "HSE06 relaxation in our DFT code (494 atoms): 60 s on one H200."]}